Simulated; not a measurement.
{"formula": "Cd0.643Mg0.357SiAs2", "space_group": "I-42d", "property": "random alloy", "of": {"alloy": "Cd1-xMgxSiAs2", "x": 0.357}, "method": {"name": "r²SCAN on a special quasirandom cell of 112 atoms, at 0 K and without the entropy of mixing; the gap is HSE06's without spin–orbit coupling, self-consistent on one k-point, plus what a dense mesh adds in the end members, and with degenerate band edges averaged", "program": "The DFT code, and icet 4.0 for the arrangement", "known_error": "In our tests on 14 alloys of tetrahedral semiconductors, the gap (with spin–orbit coupling, where that was calculated) was on average 0.2 eV narrower than the measured one (mostly at low temperature); outside the nitrides the bowing was on average 0.1 eV off, and usually too small; and six alloys' interaction parameters lay on average 0.03 eV from those fitted to phase diagrams, usually above."}, "notes": ["The gap with spin–orbit coupling is HSE06's, less the 0.04 eV that the coupling takes from the end members' gaps in r²SCAN, in proportion.", "The distances are means over each shared site's 4 nearest atoms.", "The formation energy is relative to hcp Cd, hcp Mg, diamond Si and black As (not its usual form)."], "caution": "Some of these results are doubtful; see the notes after them.", "structure": {"cell": {"a": 5.915, "c": 10.857}, "sites": [[{"Cd": 0.643, "Mg": 0.357}, "4a", 0, 0, 0], ["Si", "4b", 0, 0, 0.5], ["As", "8d", 0.2891, 0.25, 0.125]], "relaxed_in": "r²SCAN", "starting_structure": "one between the relaxed CdSiAs2 and MgSiAs2, both begun in the structure of CdSiAs2, which is a calculated one from the Materials Project"}, "values": {"band_gap_eV": 1.77, "band_gap_with_spin_orbit_eV": 1.73, "gap_type": "direct", "valence_top_at": "Γ", "conduction_bottom_at": "Γ", "end_members_gaps_in_this_structure_eV": {"CdSiAs2": 1.43, "MgSiAs2": 1.81}, "mixing_energy_meV_per_atom": -0.6, "interaction_parameter_eV_per_shared_site": -0.011, "formation_energy_eV_per_atom": -0.282, "density_g_per_cm3": 4.53, "volume_Å3_per_atom": 23.74, "volume_above_vegards_law_percent": 0.0, "mean_nearest_neighbour_distances_Å": {"Cd–As": 2.65, "Mg–As": 2.61}}, "ground_state": {"method": "r²SCAN", "program": "dft", "energy_above_hull_meV_per_atom": 0}, "notes_on_the_results": {"notes": ["The gap lies 0.20 eV above the line between the end members', probably because one band edge is a different state in each end member, and the two states cross in between: in four of seven chalcopyrite alloys with Si, our gaps first rose steeply with x, and then far less or not at all. The bowing is then taken between unlike states.", "The structure is the supercell's average, in CdSiAs2's symmetry, and the atoms lie up to 0.06 Å from its sites. A learned potential took the relaxation's first steps, and DFT finished it."]}, "run_times": {"this_property": ["r²SCAN single point, 2 runs (8 atoms): 17 s (200 k-points) and 18 s (75 k-points, spin-polarised) on 4 vCPUs (Intel Xeon).", "r²SCAN relaxation (8 atoms, 75 k-points, 5 steps): 21 s on 4 vCPUs (Intel Xeon).", "r²SCAN single point with band energies, 2 runs (8 atoms, 75 k-points): 10 s (bands at 14 k-points) and 20 s (bands at 49 k-points) on 4 vCPUs (Intel Xeon).", "The learned potential PET-MAD, first guess at the structure, which DFT may not use (8 atoms): 10 s on 4 vCPUs (AMD EPYC).", "r²SCAN single point, 4 runs (8 atoms): from 8 s (75 k-points, spin-polarised) to 25 s (200 k-points) on 4 vCPUs, summing to 69 s.", "r²SCAN relaxation (8 atoms, 75 k-points, 5 steps): 9 s on 4 vCPUs (Intel Xeon).", "r²SCAN relaxation (112 atoms, 2×2×2 k-mesh, 4 steps): 4.0 min on 16 vCPUs (Intel Xeon).", "r²SCAN single point with band energies, 4 runs (8 atoms): from 6 s (14 k-points, bands at 5 k-points) to 24 s (75 k-points, bands at 38 k-points) on 4 vCPUs (Intel Xeon), summing to 53 s.", "r²SCAN single point with band energies (112 atoms, 1 k-point, bands at 1 k-point): 43 s on 16 vCPUs (Intel Xeon).", "The learned potential PET-MAD, relaxations of the shaken end members, with the choice of their supercell (112 atoms): 31 s on 4 vCPUs (Intel Xeon).", "HSE06 single point with band energies, 4 runs (8 atoms, bands at 5 k-points): from 23 s to 45 s (both of those: 75 k-points) on 16 vCPUs (Intel Xeon), summing to 2.4 min.", "icet and the learned potential PET-MAD, search for a special quasirandom structure, and its relaxation to start DFT from (112 atoms): 36 s on 4 vCPUs (Intel Xeon).", "r²SCAN+SOC single point with band energies, 2 runs (8 atoms, 14 k-points, bands at 5 k-points): 21 to 24 s each on 4 vCPUs (Intel Xeon).", "HSE06 single point with unfolded bands (112 atoms, 1 k-point, bands at 1 k-point): 46 min on 32 vCPUs (Intel Xeon).", "Together these used 27 vCPU-hours.", "Its runs, timed or not, include those on its pure end members."]}}